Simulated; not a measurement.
{"formula": "V6Cr5Ni", "space_group": "Immm", "property": "magnetocrystalline anisotropy and orbital moments", "method": {"name": "r²SCAN with spin–orbit coupling, in the projected form, by second variation, summed by tetrahedra, without the spins' canting", "program": "dft", "known_error": "On 20 ferromagnetic metals in our tests, given their measured structures and orders, it had the measured easy direction for 16 and the anisotropy constant within a factor of two for 10, but another order can reverse its sign. r²SCAN has no unique form for spins that can tilt. On 60 random magnets with small cells, in the DFT code but with smearing, older PAW data and coarser k-meshes, the spin–orbit part in its multicollinear form, which we trust less, differed from the projected form's by a median of 21%, and had the other sign for 6."}, "notes": ["In the calculated order, spins are opposed in all of the Cr3–V1 pairs at 2.52 Å and in all of the Cr2–V1 pairs at 2.52 Å. An element's sites are numbered as they come in the structure. The real crystal's pattern can be another.", "The anisotropy is for 0 K, and includes the dipolar energy. We haven't tested the orbital moments against measurements.", "The remaining notes are on the crystal's structure and ground state.", "r²SCAN can give a metal moments that are too large, or that the real one lacks, and can choose the wrong order."], "structure": {"cell": {"a": 4.149, "b": 5.87, "c": 12.398}, "sites": [["V", "4g", 0, 0.2462, 0], ["V", "8l", 0, 0.2514, 0.3328], ["Cr", "2b", 0, 0.5, 0.5], ["Cr", "4i", 0, 0, 0.1669], ["Cr", "4j", 0.5, 0, 0.3359], ["Ni", "2c", 0.5, 0.5, 0]], "relaxed_in": "r²SCAN", "starting_structure": "a calculated one from the Alexandria database"}, "values": {"anisotropy_constant_MJ_per_m3": 0.036, "anisotropy_energy_meV_per_magnetic_atom": 0.0031, "easy_axis": "b", "hard_axis": "a", "direction_is_clear_of_the_k_point_error": true, "spin_magnetisation_T": 0.08, "orbital_moments_μB": {"spins along b": {"V1": -0.013, "V2": -0.013, "Cr1": -0.005, "Cr2": -0.007, "Cr3": -0.004, "Ni": 0.011}, "spins along c": {"V1": -0.01, "V2": -0.015, "Cr1": -0.003, "Cr2": -0.007, "Cr3": -0.006, "Ni": 0.016}}}, "ground_state": {"method": "r²SCAN", "program": "dft", "energy_above_hull_meV_per_atom": null, "magnetic_order": "ferrimagnetic"}, "notes_on_the_results": {"notes": ["Spin–orbit coupling is added to the collinear state by second variation. In r²SCAN the spin moments within atomic spheres are V1 −1.09, V2 −1.04, Cr1 1.55, Cr2 1.62, Cr3 1.62, Ni −0.37 μB. The magnetic atoms are taken to be those of V1, V2, Cr1, Cr2 and Cr3.", "The easiest direction is b. Spins along c cost 0.0031 meV per magnetic atom more, and along a, the hardest, 0.0065. The barrier between the first two is K = 0.0364 MJ/m³, to within about 0.0052 from the k-points and how they are summed.", "In meV per magnetic atom, the energy along c less that along b is made of +0.0034 from spin–orbit coupling in second variation with smearing, −0.0009 from removing the smearing and +0.0006 from the dipolar fields between the atoms (without a sample's shape). Half the change in each element's spin–orbit energy is V −0.0007, Cr +0.0011, Ni +0.0029. That splits what two elements cause together equally between them, and would add up to the first part if second order were exact.", "Orbital moments are means over a site's atoms, projected on orthogonalised (Löwdin) atomic orbitals, in second variation, and positive where parallel to the atom's spin.", "The anisotropy field 2|K|/M would be 1.19 T and the hardness 2.78, but no field, magnetic hardness or energy product is given as a value where μ₀M is under 0.2 T.", "The dipolar part is summed over the spin density of the run without spin–orbit coupling. It leaves out each atom's field on itself, taking an atom to be all the points that lie nearest to it.", "In its projected form, r²SCAN sees the spin density only along the direction that is being tested, so a tilt of the spins away from that direction has no exchange field. Symmetry lets the spins cant when they lie along some of these directions. The projected form leaves out the energy of that canting, which can exceed the whole anisotropy, and reverse its sign.", "The finest k-mesh has 1,944 points. The directions' energies are summed on it by tetrahedra, which have no smearing but converge more slowly with the k-mesh. The density, the spin and orbital moments and the elements' shares have a Gaussian smearing of 0.1 eV. The PAW data and the cutoff, of 528 eV, are the defaults of the DFT code.", "The remaining notes are on the crystal's structure and ground state.", "The energy above the hull isn't given."]}, "run_times": {"this_property": ["r²SCAN single point (12 atoms, 243 k-points, spin-polarised): 36 s on 4 vCPUs (Intel Xeon).", "NumPy and SciPy, dipolar sum over the spin density: 6 s on 4 vCPUs (Intel Xeon).", "r²SCAN single point with force-theorem magnetic anisotropy, continued from the converged state (12 atoms, 243 k-points, 1,944-point k-mesh for the non-self-consistent bands, spin-polarised): 5.0 min on 4 vCPUs (Intel Xeon).", "Together these used 23 vCPU-minutes."]}}